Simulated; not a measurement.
{"formula": "Ca10Ge16B6O51", "space_group": "Pba2", "property": "a calculation that gave no result", "of": "relaxed structure and ground state", "method": {"name": "rev-vdW-DF2", "program": "VASP 6.6.1", "in_general": "The crystal is relaxed with density functional theory in VASP, a plane-wave PAW code, using rev-vdW-DF2, a nonlocal van der Waals functional, with spin. DFT starts from a learned potential's guess (PET-MAD or PET-OMat) where that lies near the starting structure, and from the starting structure too where the guess goes far. A few collinear magnetic orders are tried wherever a moment survives, and the relaxation keeps the starting symmetry unless such an order lowers it. All this is at 0 K, for perfectly ordered crystals, without zero-point energy, spin–orbit coupling or a Hubbard U. VASP gives the energies, forces and stresses, and our own optimiser moves the atoms and the cell, with the stress corrected for the finite cutoff."}, "notes": ["Its times may leave out other runs that it had begun."], "structure": {"relaxed_in": null, "starting_structure": "a measured one from the Crystallography Open Database", "before_relaxation": {"space_group": "Pba2", "cell": {"a": 15.119, "b": 26.338, "c": 4.714}, "sites": [["Ca", "4c", 0.0071, 0.0986, 0], ["Ca", "4c", 0.1161, 0.7956, 0.0095], ["Ca", "4c", 0.138, 0.6457, 0.9988], ["Ca", "4c", 0.1468, 0.2235, 0.0119], ["Ca", "4c", 0.2459, 0.9247, 0.0261], ["Ge", "4c", 0.0088, 0.7155, 0.5107], ["Ge", "4c", 0.0412, 0.4223, 0.517], ["Ge", "4c", 0.0807, 0.3461, 0.018], ["Ge", "4c", 0.1074, 0.9942, 0.511], ["Ge", "4c", 0.147, 0.5252, 0.5138], ["Ge", "4c", 0.1885, 0.1293, 0.5162], ["Ge", "4c", 0.2154, 0.0493, 0.0168], ["Ge", "4c", 0.2147, 0.3232, 0.5212], ["B", "4c", 0.0198, 0.1785, 0.4807], ["B", "4c", 0.1249, 0.8808, 0.4898], ["B", "4c", 0.2007, 0.7227, 0.5388], ["O", "2a", 0, 0, 0.6728], ["O", "4c", 0.0018, 0.3822, 0.7872], ["O", "4c", 0.0064, 0.2285, 0.3211], ["O", "4c", 0.0176, 0.6677, 0.2529], ["O", "4c", 0.0253, 0.1812, 0.7718], ["O", "4c", 0.0499, 0.854, 0.3587], ["O", "4c", 0.057, 0.5561, 0.3537], ["O", "4c", 0.0675, 0.2891, 0.7823], ["O", "4c", 0.1031, 0.158, 0.3273], ["O", "4c", 0.1071, 0.47, 0.6805], ["O", "4c", 0.1112, 0.4007, 0.2461], ["O", "4c", 0.1114, 0.7183, 0.6914], ["O", "4c", 0.1118, 0.0413, 0.2458], ["O", "4c", 0.1161, 0.9351, 0.3399], ["O", "4c", 0.1291, 0.8822, 0.7827], ["O", "4c", 0.1448, 0.0909, 0.7845], ["O", "4c", 0.1466, 0.3016, 0.2507], ["O", "4c", 0.1763, 0.3639, 0.7859], ["O", "4c", 0.1844, 0.9942, 0.7861], ["O", "4c", 0.1877, 0.5651, 0.7825], ["O", "4c", 0.2009, 0.7224, 0.2555], ["O", "4c", 0.2032, 0.8576, 0.3379], ["O", "4c", 0.2208, 0.5046, 0.2487], ["O", "4c", 0.2399, 0.7699, 0.6934], ["O", "4c", 0.2451, 0.6028, 0.2493], ["O", "4c", 0.2478, 0.1779, 0.6922]]}}, "notes_on_the_results": {"notes": ["It was stopped before it finished."]}, "run_times": {"this_calculation": ["The learned potential PET-MAD, first guess at the structure, which DFT may not use (166 atoms): 63 s on 4 vCPUs (Intel Xeon).", "VASP, rev-vdW-DF2 single point (166 atoms, 4 k-points, spin-polarised, light settings): 98 min on 32 vCPUs (Intel Xeon).", "The learned potential PET-OMat, finite-difference Hessian to precondition DFT's relaxation (166 atoms): 1.9 min on 4 vCPUs (AMD EPYC).", "VASP, rev-vdW-DF2 relaxation, unfinished (166 atoms, 4 k-points): 5.0 h on 32 vCPUs (AMD EPYC).", "Together these used 213 vCPU-hours."]}}